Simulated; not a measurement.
{"formula": "Co2CrGe", "space_group": "P4/mmm", "property": "magnetocrystalline anisotropy and orbital moments", "method": {"name": "r²SCAN with spin–orbit coupling, in the projected form, by second variation, summed by tetrahedra, without the spins' canting", "program": "dft", "known_error": "On 20 ferromagnetic metals in our tests, given their measured structures and orders, it had the measured easy direction for 16 and the anisotropy constant within a factor of two for 10, but another order can reverse its sign. r²SCAN has no unique form for spins that can tilt. On 60 random magnets with small cells, in the DFT code but with smearing, older PAW data and coarser k-meshes, the spin–orbit part in its multicollinear form, which we trust less, differed from the projected form's by a median of 21%, and had the other sign for 6."}, "notes": ["The anisotropy is for 0 K, and includes the dipolar energy. We haven't tested the orbital moments against measurements.", "The remaining notes are on the crystal's structure and ground state.", "r²SCAN puts the magnetic metals Cr, Fe and Co too low in energy beside many of their compounds, so one that has been made can seem unstable, most of all where that element is among its competing phases.", "r²SCAN can give a metal moments that are too large, or that the real one lacks, and can choose the wrong order."], "structure": {"cell": {"a": 3.954, "c": 2.958}, "sites": [["Co", "2e", 0, 0.5, 0.5], ["Cr", "1a", 0, 0, 0], ["Ge", "1c", 0.5, 0.5, 0]], "relaxed_in": "r²SCAN", "starting_structure": "a calculated one from the Open Quantum Materials Database"}, "values": {"anisotropy_constant_MJ_per_m3": -0.13, "anisotropy_energy_meV_per_magnetic_atom": -0.013, "easy_plane_at_right_angles_to": "c", "direction_is_clear_of_the_k_point_error": true, "field_that_turns_it_out_of_the_plane_T": 0.32, "spin_magnetisation_T": 1.01, "orbital_moments_μB": {"spins along c": {"Co": 0.019}, "spins along a": {"Co": 0.021}}}, "ground_state": {"method": "r²SCAN", "program": "dft", "energy_above_hull_meV_per_atom": 86, "magnetic_order": "ferromagnetic"}, "notes_on_the_results": {"notes": ["Spin–orbit coupling is added to the collinear state by second variation. In r²SCAN the spin moments within atomic spheres are Co 1.01, Cr 2.16, Ge −0.06 μB. The magnetic atoms are taken to be those of Co and Cr.", "The spins lie in the plane at right angles to c. Along c they cost 0.0125 meV per magnetic atom more, so K = −0.130 MJ/m³, to within about 0.012 from the k-points and how they are summed.", "In meV per magnetic atom, the energy along a less that along c is made of −0.0197 from spin–orbit coupling in second variation with smearing, −0.0009 from removing the smearing and +0.0080 from the dipolar fields between the atoms (without a sample's shape). Half the change in each element's spin–orbit energy is Co −0.0315, Cr +0.0132, Ge −0.0004. That splits what two elements cause together equally between them, and would add up to the first part if second order were exact.", "Orbital moments are means over a site's atoms, projected on orthogonalised (Löwdin) atomic orbitals, in second variation, and positive where parallel to the atom's spin.", "As a magnet it has no easy axis, and so no magnetic hardness.", "The dipolar part is summed over the spin density of the run without spin–orbit coupling. It leaves out each atom's field on itself, taking an atom to be all the points that lie nearest to it. With touching spheres as the atoms, it would be +0.0078 meV per magnetic atom, in place of +0.0080.", "In its projected form, r²SCAN sees the spin density only along the direction that is being tested, so a tilt of the spins away from that direction has no exchange field. Symmetry lets the spins cant when they lie along some of these directions. The projected form leaves out the energy of that canting, which can exceed the whole anisotropy, and reverse its sign.", "The finest k-mesh has 8,192 points. The directions' energies are summed on it by tetrahedra, which have no smearing but converge more slowly with the k-mesh. The density, the spin and orbital moments and the elements' shares have a Gaussian smearing of 0.1 eV. The PAW data and the cutoff, of 561 eV, are the defaults of the DFT code.", "The remaining notes are on the crystal's structure and ground state.", "The crystal lies 86 meV per atom above another structure of this formula, one from the Materials Project in space group Fm-3m."]}, "run_times": {"this_property": ["r²SCAN single point (4 atoms, 1,024 k-points, spin-polarised): 9 s on 4 vCPUs (Intel Xeon).", "NumPy and SciPy, dipolar sum over the spin density: 1 s on 4 vCPUs (Intel Xeon).", "r²SCAN single point with force-theorem magnetic anisotropy, continued from the converged state (4 atoms, 1,024 k-points, 8,192-point k-mesh for the non-self-consistent bands, spin-polarised): 85 s on 4 vCPUs (Intel Xeon).", "Together these used 6.3 vCPU-minutes."]}}